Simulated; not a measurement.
{"formula": "Ta3Co3C", "space_group": "Fd-3m", "property": "orbital make-up of the electronic states", "method": {"name": "r²SCAN, with Löwdin's projections of the states", "program": "our DFT code", "known_error": "In our tests on 61 crystals, our DFT code and VASP agreed within 0.05 eV on a centre and 1 point on a share nine times in ten, but another choice of orbitals often changes a share by 10 to 60% of itself, and typically moves a centre by 0.1 eV, or by 0.3 for an early metal's d and 0.7 for a metal's p."}, "notes": ["Our DFT code projects the states on free atoms' orbitals, made orthogonal by Löwdin's method, and our own script averages over energy, so counts and shares are approximate.", "A shell's centre is the mean energy of the middle 80% of its filled states, over all its element's atoms, and its marks are the means around their 10% and 90% points. Its count includes its share of the bonds, so a formally empty shell has one too.", "Energies are from the Fermi level, and states are counted down to −12 eV, or −17 for Ta 5d and C 2p. A shell may have gaps between its marks, so its centre is a mean and needn't be a level. Weight in a distant band can pull a mark far out, and the centre too.", "Densities of states are of both spins, and are converged to about 5%, except beside narrow peaks and in dips. Those at the Fermi level are averaged over about 0.1 eV, so beside a steep edge they take in its tail.", "The rest of the states lies in shells that aren't named, such as most elements' outer s, or in no orbital, as between the atoms. Most metals' empty p shells aren't projected on, so their neighbours' counts and shares take in part of that weight.", "These states are calculated without spin–orbit coupling, which would split Ta 5d.", "The remaining notes are on the crystal's structure and ground state.", "r²SCAN puts the magnetic metals Cr, Fe and Co too low in energy beside many of their compounds, so one that has been made can seem unstable, most of all where that element is among its competing phases.", "r²SCAN can give a metal moments that are too large, or that the real one lacks, and can choose the wrong order."], "values": {"filled_shells": {"Ta 5d": {"electrons_per_atom": 4.0, "centre_eV": -3.05, "lower_mark_eV": -6.8, "upper_mark_eV": -0.6}, "Co 3d": {"electrons_per_atom": 7.7, "centre_eV": -2.64, "lower_mark_eV": -4.5, "upper_mark_eV": -0.7}, "C 2p": {"electrons_per_atom": 3.3, "centre_eV": -4.94, "lower_mark_eV": -6.9, "upper_mark_eV": -2.5}}, "states_at_the_fermi_level_per_eV_per_atom": 0.95, "mean_states_per_eV_per_atom_in_ranges_from_the_fermi_level": {"−1.5 to 0 eV": 0.83, "−0.3 to 0 eV": 1.16, "0 to 0.3 eV": 0.82, "0 to 1.5 eV": 0.87}, "shares_at_the_fermi_level_percent": {"Co 3d": 48, "Ta 5d": 41, "C 2p": 1, "the rest": 9}, "states_at_the_fermi_level_per_eV_per_atom_of_its_element": {"Ta 5d": 0.91, "Co 3d": 1.07, "C 2p": 0.1}}, "structure": {"origin_choice": 2, "cell": {"a": 11.317}, "sites": [["Ta", "48f", 0.4317, 0.125, 0.125], ["Co", "16c", 0, 0, 0], ["Co", "32e", 0.2025, 0.2025, 0.2025], ["C", "16d", 0.5, 0.5, 0.5]], "relaxed_in": "r²SCAN", "starting_structure": "a calculated one from the Materials Project"}, "ground_state": {"method": "r²SCAN", "program": "our DFT code", "energy_above_hull_meV_per_atom": 57, "magnetic_order": "ferromagnetic"}, "notes_on_the_results": {"notes": ["Within 1.5 eV of the Fermi level the density of states, per eV and atom and averaged over about 0.1 eV, is highest (1.24) at −1.45 eV. Within 1.5 eV of the Fermi level it is lowest (0.38) at −0.70 eV."]}, "run_times": {"this_property": ["Our DFT code, r²SCAN single point with density of states (28 atoms, 6×6×6 k-mesh, 10×10×10 k-mesh for the density of states, spin-polarised): 87 s on 16 vCPUs (AMD EPYC)."]}}